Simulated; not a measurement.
{"formula": "Rb2NaTiBr6", "space_group": "C2/m", "property": "magnetic ground state among collinear orders", "method": {"name": "r²SCAN+U+rVV10 (U = 1.4 eV on Ti)", "program": "dft", "known_error": "On oxides and halides with a U in our tests, it told rightly whether a magnet has a net moment or is an antiferromagnet in 158 of 184, missed measured ordered moments by 0.3 μB on average, and gave an order to 10 of 11 that really have none. Its competing phases and elements may have used any of our builds. Put on one zero, their energies agreed within 0.13 meV per atom in nine of ten, but about one magnetic run in fifty ended in another state."}, "notes": ["The moments are spins alone, and a site's is that within a sphere whose radius is about 0.4 of its atom's shortest bond.", "The crystal's structure is within 0.1 Å of space group I4/m.", "In our tests on five chlorides and bromides, the gap in r²SCAN with a U was up to 1.5 eV too narrow.", "A U can give moments to a compound with one d electron that really has none, as it does the metal SrVO₃, and VO₂, whose ions really pair.", "With a U, an order of the d orbitals can distort a crystal far more than it really does."], "caution": "Some of these results are doubtful; see the notes after them.", "structure": {"cell": {"a": 10.593, "b": 11.094, "c": 7.469, "beta": 134.8}, "sites": [["Rb", "4g", 0, 0.2505, 0], ["Na", "2c", 0, 0, 0.5], ["Ti", "2d", 0, 0.5, 0.5], ["Br", "4h", 0, 0.263, 0.5], ["Br", "4i", 0.2106, 0, 0.3953], ["Br", "4i", 0.3131, 0, 0.0235]], "relaxed_in": "r²SCAN+U+rVV10 (U = 1.4 eV on Ti)", "starting_structure": "a calculated one from the Alexandria database"}, "values": {"magnetic_order": "ferromagnetic", "kind_of_order_is_decided_in_this_method": false, "net_moment_μB_per_formula_unit": 1.0, "magnetisation_T": 0.037, "site_moments_μB": {"Ti": 0.88}, "list_of_orders": [{"order": "spins opposed in all of the Ti–Ti pairs at 7.47 Å, all at 7.52 Å and all at 7.67 Å", "energy_meV_per_magnetic_atom": -0.2}, {"order": "spins opposed in all of the Ti–Ti pairs at 7.47 Å, none at 7.52 Å and half at 7.67 Å", "energy_meV_per_magnetic_atom": 0.0}, {"order": "spins opposed in none of the Ti–Ti pairs at 7.47 Å, all at 7.52 Å and half at 7.67 Å", "energy_meV_per_magnetic_atom": 0.0}, {"order": "parallel spins", "energy_meV_per_magnetic_atom": 0}]}, "ground_state": {"method": "r²SCAN+U+rVV10", "program": "dft", "energy_above_hull_meV_per_atom": 1}, "notes_on_the_results": {"notes": ["By their coarse meshes of k-points, the list's energies can be several meV off.", "The crystal's relaxation moved far from the starting structure.", "The crystal's relaxation began in space group Fm-3m with 10 atoms in the primitive cell, and didn't keep that symmetry.", "The magnetic order is undecided, since the lowest states are too close to rank with confidence. One of them has opposed spins and no net moment, and the values are for another. The spins lie 7.5 Å or more apart and hardly couple, so they would be paramagnetic at all but the lowest temperatures.", "No state is clearly lower than this one, of those found from seven collinear starts. The list's distances and energies, per Ti, are from rougher runs with fewer k-points, on the structure relaxed from parallel spins. With the full k-points, and relaxed only where that promised a gain, the best other state lies 0.2 meV per Ti lower. That is so slight that parallel spins are shown by convention. The gap depends on the order: in r²SCAN+U+rVV10 and on the same k-points, another state, with opposed spins and no net moment, has a gap that is 0.19 eV wider. The list leaves out further states, from 0.0 up.", "The electrons with a U may settle in several states, and this is the lowest that a search found in this cell. The orbitals with a U have less symmetry than the starting structure, and the atoms were free to follow. A run that starts from free atoms' orbitals, with high parallel spins, ends instead in a metal. That lies 58 meV per atom above the lowest state that a search of the orbitals finds, with both on a starting guess that a learned potential had relaxed and DFT hadn't."]}}